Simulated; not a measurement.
{"formula": "Mg4Te3Se", "space_group": "R3m", "property": "Bader charges", "method": {"name": "r²SCAN+rVV10, with Bader's analysis of the density", "program": "our DFT code", "known_error": "In our tests on over 100 crystals, our DFT code's and VASP's mean charges of an element differed by 0.01 e in the median, and by about 0.3 e at most, in perchlorates, where our DFT code's match a calculation with all the electrons."}, "notes": ["A Bader charge is not an oxidation state: in a salt it's usually smaller, and in an alloy it also counts how the atoms share the space.", "Our own script averages the atoms' charges, and gives any maximum of the density on a bond between two like atoms of a non-metal or metalloid to those atoms.", "The values leave out spin–orbit coupling.", "The remaining notes are on the crystal's structure and ground state.", "The gap in r²SCAN+rVV10 is typically 20 to 30% too narrow, by our tests.", "With spin–orbit coupling a gap in r²SCAN+rVV10 is usually too narrow, so it needn't be nearer the real one than the gap without."], "caution": "The crystal's structure or ground state is in some doubt; see the notes after the results.", "values": {"mean_charges_e": {"Mg": 1.62, "Te": -1.6, "Se": -1.66}, "mean_basin_volumes_Å3": {"Mg": 7.4, "Te": 57.4, "Se": 49.6}}, "structure": {"cell": {"a": 4.46, "c": 43.801}, "sites": [["Mg", "3a", 0, 0, 0], ["Mg", "3a", 0, 0, 0.247], ["Mg", "3a", 0, 0, 0.4941], ["Mg", "3a", 0, 0, 0.741], ["Te", "3a", 0, 0, 0.1835], ["Te", "3a", 0, 0, 0.4305], ["Te", "3a", 0, 0, 0.9364], ["Se", "3a", 0, 0, 0.6824]], "relaxed_in": "r²SCAN+rVV10", "starting_structure": "a calculated one from the Alexandria database"}, "ground_state": {"method": "r²SCAN+rVV10", "program": "our DFT code", "energy_above_hull_meV_per_atom": 26, "magnetic_order": "none"}, "notes_on_the_results": {"notes": ["The remaining notes are on the crystal's structure and ground state.", "Another structure of this formula, one from the Materials Project in space group P-4m2, lies 7 meV per atom below the crystal."]}, "run_times": {"this_property": ["Our DFT code, r²SCAN+rVV10 single point with Bader charges (8 atoms, 169 k-points): 42 s on 4 vCPUs (Intel Xeon)."]}}